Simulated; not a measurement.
{"formula": "BaPtTeO6", "space_group": "P312", "property": "infrared spectrum", "method": {"name": "r²SCAN, from the harmonic vibrations at Γ and the Born charges", "program": "dft", "known_error": "In our tests of r²SCAN on 200 measured infrared and Raman lines of 41 crystals, half of the frequencies were within 1.6% and nine in ten within 7%, soft ones worst, but no intensity was compared with a measurement."}, "notes": ["By symmetry, the optical modes are 3A1, seen in Raman spectra alone; 5A2, seen in infrared spectra alone; and 8E, seen in both Raman and infrared spectra.", "Only a few kinds of bond are examined in naming a mode's motion, so it may also stretch others.", "The lines are at their harmonic, transverse frequencies. Stability away from Γ wasn't calculated. Intensities are areas, averaged over directions and for a mole of the formula as it's written. A relative one has the largest as 100, and is null where symmetry forbids the line. Brackets give the direction of the field that is absorbed. Only the main shares of the kinetic energy are given.", "The values leave out spin–orbit coupling.", "The remaining notes are on the crystal's structure and ground state.", "In our tests on compounds of Rh, Ir, Pd, Pt or Au with oxygen or a halogen, the gap in r²SCAN was typically 30 to 50% narrower than HSE06's, which may itself be too wide.", "With spin–orbit coupling a gap in r²SCAN is usually too narrow, so it needn't be nearer the real one than the gap without."], "values": {"infrared_active_lines": 13, "strongest_line_cm-1": 495, "its_intensity_km_per_mol": 2763, "total_intensity_km_per_mol": 4607, "highest_polar_longitudinal_frequency_cm-1": 676, "lines": [{"frequency_cm-1": 90, "symmetry": "E (⊥ c)", "relative_intensity": 4, "raman_active": true, "kinetic_energy": "Ba 75%"}, {"frequency_cm-1": 116, "symmetry": "A2 (∥ c)", "relative_intensity": 5, "raman_active": false, "kinetic_energy": "Ba 66%, Pt 19%"}, {"frequency_cm-1": 186, "symmetry": "A2 (∥ c)", "relative_intensity": 0, "raman_active": false, "kinetic_energy": "Te 53%, Pt 33%"}, {"frequency_cm-1": 218, "symmetry": "E (⊥ c)", "relative_intensity": 1, "raman_active": true, "kinetic_energy": "O 96%"}, {"frequency_cm-1": 247, "symmetry": "A2 (∥ c)", "relative_intensity": 0, "raman_active": false, "kinetic_energy": "O 83%"}, {"frequency_cm-1": 291, "symmetry": "E (⊥ c)", "relative_intensity": 2, "raman_active": true, "kinetic_energy": "Te 49%, Pt 40%"}, {"frequency_cm-1": 312, "symmetry": "A1", "relative_intensity": null, "raman_active": true, "kinetic_energy": "O 100%"}, {"frequency_cm-1": 318, "symmetry": "E (⊥ c)", "relative_intensity": 11, "raman_active": true, "kinetic_energy": "O 90%"}, {"frequency_cm-1": 495, "symmetry": "E (⊥ c)", "relative_intensity": 100, "raman_active": true, "kinetic_energy": "O 88%", "motion": "stretches Pt–O"}, {"frequency_cm-1": 548, "symmetry": "A2 (∥ c)", "relative_intensity": 0, "raman_active": false, "kinetic_energy": "O 94%", "motion": "stretches Te–O and Pt–O"}, {"frequency_cm-1": 566, "symmetry": "E (⊥ c)", "relative_intensity": 12, "raman_active": true, "kinetic_energy": "O 97%", "motion": "stretches Te–O"}, {"frequency_cm-1": 584, "symmetry": "E (⊥ c)", "relative_intensity": 0, "raman_active": true, "kinetic_energy": "O 99%", "motion": "stretches Pt–O"}, {"frequency_cm-1": 589, "symmetry": "A1", "relative_intensity": null, "raman_active": true, "kinetic_energy": "O 100%", "motion": "stretches Pt–O and Te–O"}, {"frequency_cm-1": 609, "symmetry": "A2 (∥ c)", "relative_intensity": 26, "raman_active": false, "kinetic_energy": "O 80%", "motion": "stretches Pt–O and Te–O"}, {"frequency_cm-1": 658, "symmetry": "E (⊥ c)", "relative_intensity": 5, "raman_active": true, "kinetic_energy": "O 96%", "motion": "stretches Te–O"}, {"frequency_cm-1": 668, "symmetry": "A1", "relative_intensity": null, "raman_active": true, "kinetic_energy": "O 100%"}]}, "structure": {"cell": {"a": 5.255, "c": 5.831}, "sites": [["Ba", "1a", 0, 0, 0], ["Pt", "1d", "1/3", "2/3", 0.5], ["Te", "1f", "2/3", "1/3", 0.5], ["O", "6l", 0.3773, 0.01, 0.6865]], "relaxed_in": "r²SCAN", "starting_structure": "a calculated one, made by putting other elements into a structure from the Materials Project or the Crystallography Open Database and relaxing it with the learned potential PET-OMat"}, "ground_state": {"method": "r²SCAN", "program": "dft", "energy_above_hull_meV_per_atom": 0, "magnetic_order": "none"}, "notes_on_the_results": {"notes": ["The Born charges, as means over directions and each element's atoms, are 2.99 for Ba, 2.49 for Pt, 4.65 for Te and −1.69 for O. A line's dipole needn't follow from the mean Born charges, since their principal values run from 2.53 to 3.90 for Ba, from 1.38 to 3.04 for Pt, from 2.46 to 5.75 for Te and from −2.57 to −0.79 for O."]}, "run_times": {"this_property": ["r²SCAN DFPT Γ-point phonons, permittivity and Born charges with their ground state (9 atoms, 5×5×5 k-mesh, further k-points of its own for the field's response): 23 s on 16 vCPUs (AMD EPYC)."]}}